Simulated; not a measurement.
{"formula": "AgPdO2", "space_group": "P2/m", "property": "elastic stiffness", "method": {"name": "r²SCAN, from the stresses under strains of about 1% with the atoms relaxed, at 0 K", "program": "dft", "known_error": "In our tests of r²SCAN on semiconductors and insulators without moments, the bulk modulus was typically 6% from the measured one (167 crystals), and the shear modulus 4%, mostly too high (57)."}, "notes": ["The constants are the independent ones, in Voigt's notation, with x along a and y in the plane of a and b.", "The first three moduli are a polycrystal's, as Hill's means of Reuss's and Voigt's bounds, and they give the sound speeds and the Debye temperature. The hydrostatic bulk modulus is a single crystal's, in the limit of zero pressure. The minimum conductivity is Cahill's estimate of what vibrations alone would carry in the same solid fully disordered, at high temperature, and isn't the crystal's.", "An elastically stable crystal can still have unstable vibrations.", "The remaining notes are on the crystal's structure and ground state.", "r²SCAN puts Cu's and Ag's filled d levels too high, so such a compound's gap is typically 0.8 to 1.5 eV too narrow, and can close."], "caution": "Some of these results are doubtful; see the notes after them.", "structure": {"cell": {"a": 6.205, "b": 3.021, "c": 6.338, "beta": 117.28}, "sites": [["Ag", "1a", 0, 0, 0], ["Ag", "1c", 0, 0, 0.5], ["Pd", "1d", 0.5, 0, 0], ["Pd", "1h", 0.5, 0.5, 0.5], ["O", "2m", 0.2626, 0, 0.3585], ["O", "2n", 0.4025, 0.5, 0.7635]], "relaxed_in": "r²SCAN", "starting_structure": "a calculated one from the Materials Project"}, "values": {"bulk_modulus_GPa": 135, "shear_modulus_GPa": 35.2, "young_modulus_GPa": 97.1, "poisson_ratio": 0.38, "elastically_stable": true, "elastic_constants_GPa": {"C11": 177, "C12": 79.2, "C13": 111, "C22": 232, "C23": 104, "C33": 246, "C44": 40.4, "C55": 31.5, "C66": 19.8, "C15": 7.2, "C25": 10.6, "C35": 2.9, "C46": -16.0}, "density_g_per_cm3": 7.75, "hydrostatic_bulk_modulus_GPa": 131, "bulk_modulus_bounds_GPa": [131, 138], "shear_modulus_bounds_GPa": [28.0, 42.4], "universal_anisotropy_index": 2.6, "bulk_over_shear_modulus": 3.83, "young_moduli_along_x_y_z_GPa": [120, 178, 161], "linear_compressibilities_along_x_y_z_per_TPa": [3.78, 2.51, 1.33], "longitudinal_sound_speed_km_per_s": 4.84, "transverse_sound_speed_km_per_s": 2.13, "mean_sound_speed_km_per_s": 2.41, "debye_temperature_K": 303, "minimum_lattice_thermal_conductivity_W_per_m_K": 0.91}, "ground_state": {"method": "r²SCAN", "program": "dft", "energy_above_hull_meV_per_atom": 0, "magnetic_order": "none"}, "notes_on_the_results": {"notes": ["The crystal is so anisotropic that its polycrystal's shear modulus, and what follows from that, is only a rough guide.", "The remaining notes are on the crystal's structure and ground state.", "Learned potentials relaxed some other structures of this formula and put them higher, and DFT didn't calculate them, so one may still be lower."]}, "run_times": {"this_property": ["r²SCAN relaxation in a fixed cell for the elastic constants, 8 runs (8 atoms, 2,662 k-points, 4 steps): 84 s to 7.3 min each on 16 vCPUs, summing to 23 min."]}}